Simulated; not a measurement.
{"formula": "Mg3Sb2", "space_group": "P-3m1", "property": "point defect", "of": {"defect": "Mg vacancy", "site": ["Mg", "1a", 0, 0, 0]}, "method": {"name": "r²SCAN+rVV10 supercell at one k-point, searched from several starting structures in PBEsol, corrected for its size, and set against HSE06's band edges", "program": "VASP 6.6.1, with our DFT code for the band edges and the permittivity, and pydefect 0.10.1 for the correction", "known_error": "This sort of defect wasn't checked systematically, but donors' levels deeper than 0.1 eV were 0.4 eV from measured ones on average, and anion vacancies' 0.6 eV; formation energies were 0.5 eV off for Schottky and Frenkel pairs, nearly all in halides, and a like calculation of neutral oxygen vacancies was 0.8 eV off."}, "notes": ["Charges from +2 to −2 were calculated, in a supercell of 50 atoms whose images lie 10.7 Å apart. There, at one mean-value k-point, away from Γ, VASP relaxed 19 defect structures with PBEsol, and then, with r²SCAN+rVV10, the best at each charge that the defect held. A relaxation stops, often at its first step in the second functional, once it is predicted to gain under 4 meV more in the first or 8 meV in the second, and that gain is counted. One that runs out of steps may have up to 50 meV left. The size correction (after Kumagai and Oba) uses a static permittivity of 25 to 27 by axis. Of two sites it is on the one that is lowest at a charge of −2, by 0.08 eV in PBEsol. Its other charges were started only there, and on another site its levels may differ.", "At a charge of 0 or above, the vacancy's holes can bond the anions around it in many ways. So further starting structures brought those anions together, or moved one towards the empty site. The most promising new structures, if any, were also relaxed in r²SCAN+rVV10, and count where it finds them clearly lower. A still lower one isn't ruled out.", "The remaining notes are on the crystal's structure and ground state.", "A real form can lie above another if it is made at high pressure or temperature. DFT can also misrank two forms, as r²SCAN puts rutile above anatase, and hcp Co above bcc.", "Without spin–orbit coupling, a narrow gap in r²SCAN+rVV10 of a compound of Sb, Te, Hg or Tl can be too wide as well as too narrow.", "With spin–orbit coupling a gap in r²SCAN+rVV10 is usually too narrow, so it needn't be nearer the real one than the gap without."], "caution": "Some of these results are doubtful; see the notes after them.", "structure": {"cell": {"a": 4.554, "c": 7.216}, "sites": [["Mg", "1a", 0, 0, 0], ["Mg", "2d", "1/3", "2/3", 0.3666], ["Sb", "2d", "1/3", "2/3", 0.7721]], "relaxed_in": "r²SCAN+rVV10", "starting_structure": "a measured one from the Crystallography Open Database"}, "values": {"host_band_gap_eV": 0.62, "stable_charges": [0, -1, -2], "transition_levels": [{"charges": "0/-1", "above_valence_band_eV": 0.01, "below_conduction_band_eV": 0.62, "kind": "shallow acceptor"}, {"charges": "-1/-2", "above_valence_band_eV": 0.02, "below_conduction_band_eV": 0.6, "kind": "shallow acceptor"}], "formation_energy_with_fermi_level_at_valence_band_top_eV": {"0": 1.03, "-1": 1.04, "-2": 1.06}, "formation_energy_with_fermi_level_in_mid_gap_eV": 0.44, "growth_for_these_energies": {"favours_the_defect": "most", "chemical_potentials_from_elements_at_0_K_eV": {"Mg": -0.81}, "in_equilibrium_with": ["elemental Sb"]}, "opposite_growth": {"chemical_potentials_from_elements_at_0_K_eV": {"Mg": 0.0}, "in_equilibrium_with": ["elemental Mg"], "adds_to_formation_energy_eV": 0.81}}, "ground_state": {"method": "r²SCAN+rVV10", "program": "our DFT code", "energy_above_hull_meV_per_atom": 7, "magnetic_order": "none"}, "notes_on_the_results": {"notes": ["Aligned by the mean electrostatic potential, HSE06's valence-band top lies 0.16 eV below r²SCAN+rVV10's, and its conduction-band bottom 0.06 eV below r²SCAN+rVV10's, whose gap is 0.52 eV with the supercell's settings. These values leave out spin–orbit coupling, which narrows the ground state's gap by 0.12 eV. Unless it is said below, a deep level stays put while those edges move, so its depth changes by that edge's shift.", "The level (0/−1) is shallow: no deeper state of its hole was found by a search that began in PBEsol, and a hydrogen-like model with a calculated band mass of 0.26 free-electron masses binds it by under 0.01 eV. The level (−1/−2) is shallow: no deeper state of its hole was found by a search that began in PBEsol, and a hydrogen-like model with a calculated band mass of 0.26 free-electron masses binds it by roughly 0.022 eV.", "At a charge of −2, its 6 nearest Sb (at first 3.10 Å away) move about 0.1 Å outwards, and its 6 nearest Mg (at first 3.73 Å away) move about 0.15 Å inwards.", "With the Fermi level at the valence-band top, the formation energy is 2.67 eV at a charge of +2 and 2.82 eV at +1. By these runs those charges are never stable, and in a larger cell the defect may not keep them.", "With the Fermi level less than 0.09 eV below the conduction-band bottom its energy is below zero, so it would form until it had pushed the Fermi level back.", "The remaining notes are on the crystal's structure and ground state.", "The crystal lies 7 meV per atom above another structure of this formula, one from the Materials Project in space group Ia-3."]}, "run_times": {"this_property": ["Our DFT code, r²SCAN single point, 2 runs (5 atoms): 3 s (100 k-points) and 4 s (320 k-points) on 4 vCPUs (AMD EPYC).", "Our DFT code, r²SCAN single point with band energies, 4 runs (5 atoms): from 4 s (240 k-points, bands at 12 k-points) to 7 s (240 k-points, bands at 118 k-points) on 4 vCPUs (AMD EPYC), summing to 23 s.", "Our DFT code, HSE06 single point with band energies (5 atoms, 144 k-points, bands at 2 k-points): 33 s on 16 vCPUs (AMD EPYC).", "Our DFT code, r²SCAN DFPT Γ-point phonons, permittivity and Born charges with their ground state (5 atoms, 144 k-points, 1,152-point k-mesh for the density and further k-points of its own for the field's response): 46 s on 16 vCPUs (AMD EPYC).", "pydefect, finite-size charge corrections, 16 runs: 2 to 3 s each on 4 vCPUs (AMD EPYC), summing to 40 s.", "Its runs, timed or not, include those on the perfect crystal, and any on an element, but not those behind its hull of competing phases."]}}